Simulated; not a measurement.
{"formula": "Li4Co3OF11", "space_group": "P1", "property": "orbital make-up of the electronic states", "method": {"name": "r²SCAN+U (U = 2.3 eV on Co), with Löwdin's projections of the states", "program": "our DFT code", "known_error": "In our tests on eleven compounds of Cr to Ni, VASP's U, which acts on other orbitals than our DFT code's, gave the d states 1 to 9 points more of the valence edge, in one made the lowest empty state another band's, and moved the d states' centre up by up to 0.4 eV and the anion's p down by up to 0.6 in the five where those were compared, while another choice of orbitals often changes a share by 10 to 60% of itself."}, "notes": ["Our DFT code projects the states on free atoms' orbitals, made orthogonal by Löwdin's method, and our own script averages over energy, so counts and shares are approximate.", "A shell's centre is the mean energy of the middle 80% of its filled states, over all its element's atoms, and its marks are the means around their 10% and 90% points. Its count includes its share of the bonds, so a formally empty shell has one too.", "What a shell has below the lowest energy that is counted, as in the 2s bands of N, O and F, is left out, so its count can be short.", "Energies are from the valence-band top, and states are counted down to −12 eV. A shell may have gaps between its marks, so its centre is a mean and needn't be a level. Weight in a distant band can pull a mark far out, and the centre too.", "The U lowers the filled states of the shell that it acts on and raises the empty ones, so these figures depend on its size.", "The shares of the highest filled and the lowest empty state are means over any states that are degenerate with them. Those within 0.3 eV can differ, since a flatter band nearby can outweigh that state.", "The rest of the states lies in shells that aren't named, such as most elements' outer s, or in no orbital, as between the atoms. Most metals' empty p shells aren't projected on, so their neighbours' counts and shares take in part of that weight.", "The remaining notes are on the crystal's structure and ground state.", "In our tests on five chlorides and bromides, the gap in r²SCAN with a U was up to 1.5 eV too narrow. We have tested no fluoride, whose gap may be several eV too narrow.", "r²SCAN+U can choose the wrong magnetic order, or give one to a crystal that really has none."], "caution": "The crystal's structure or ground state is in some doubt; see the notes after the results.", "structure": {"cell": {"a": 5.585, "b": 5.829, "c": 6.222, "alpha": 99.89, "beta": 100.79, "gamma": 96.98}, "sites": [["Li", "1a", 0, 0, 0], ["Li", "1a", 0.1911, 0.2604, 0.5943], ["Li", "1a", 0.4741, 0.8108, 0.7776], ["Li", "1a", 0.7163, 0.2957, 0.8249], ["Co", "1a", 0.2835, 0.5203, 0.1035], ["Co", "1a", 0.566, 0.0396, 0.3096], ["Co", "1a", 0.8685, 0.6689, 0.4604], ["O", "1a", 0.5608, 0.7133, 0.3127], ["F", "1a", 0.0551, 0.2703, 0.8576], ["F", "1a", 0.1813, 0.6098, 0.5802], ["F", "1a", 0.272, 0.8374, 0.0252], ["F", "1a", 0.3021, 0.2453, 0.2494], ["F", "1a", 0.4574, 0.0644, 0.6012], ["F", "1a", 0.4859, 0.4808, 0.8968], ["F", "1a", 0.6883, 0.0845, 0.0483], ["F", "1a", 0.7433, 0.3468, 0.4766], ["F", "1a", 0.8067, 0.7714, 0.7498], ["F", "1a", 0.9471, 0.9925, 0.422], ["F", "1a", 0.977, 0.5585, 0.1742]], "relaxed_in": "r²SCAN+U (U = 2.3 eV on Co)", "starting_structure": "a calculated one from the Alexandria database"}, "values": {"filled_shells": {"Co 3d": {"electrons_per_atom": 6.7, "centre_eV": -4.37, "lower_mark_eV": -6.6, "upper_mark_eV": -0.7}, "O 2p": {"electrons_per_atom": 5.0, "centre_eV": -2.02, "lower_mark_eV": -5.6, "upper_mark_eV": -0.2}, "F 2p": {"electrons_per_atom": 5.7, "centre_eV": -2.44, "lower_mark_eV": -4.6, "upper_mark_eV": -1.0}}, "shares_within_0.3_eV_of_the_valence_band_top_percent": {"F 2p": 42, "O 2p": 32, "Co 3d": 24, "the rest": 2}, "shares_within_0.3_eV_of_the_conduction_band_bottom_percent": {"Co 3d": 87, "F 2p": 10, "O 2p": 2, "the rest": 1}, "shares_of_the_highest_filled_state_percent": {"F 2p": 43, "O 2p": 29, "Co 3d": 26, "the rest": 3}, "shares_of_the_lowest_empty_state_percent": {"Co 3d": 87, "F 2p": 8, "O 2p": 3, "the rest": 1}, "other_spins_edge_below_the_valence_band_top_eV": 0.08, "other_spins_edge_above_the_conduction_band_bottom_eV": 0.59, "top_and_bottom_have_opposite_spins": false}, "ground_state": {"method": "r²SCAN+U", "program": "our DFT code", "energy_above_hull_meV_per_atom": 78, "magnetic_order": "ferrimagnetic", "kind_of_order_is_decided_in_this_method": false}, "notes_on_the_results": {"notes": ["The remaining notes are on the crystal's structure and ground state.", "The magnetic order is undecided, since the lowest states are too close to rank with confidence.", "The electrons with a U may settle in several states, and this is the lowest that a search found in this cell."]}, "run_times": {"this_property": ["Our DFT code, r²SCAN+U single point with density of states (19 atoms, 5×5×5 k-mesh, 10×10×10 k-mesh for the density of states, spin-polarised): 4.1 min on 16 vCPUs (Intel Xeon)."]}}